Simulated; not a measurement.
{"formula": "C9H7N3OS", "space_group": "P-1", "property": "band gap", "method": {"name": "HSE06, without phonons or spin–orbit coupling, but for the values that name the coupling", "program": "dft", "known_error": ""}, "notes": ["HSE06's band edges were sought on its k-mesh, at points where the ground state's bands lie at or near their edges, and where its own levels pointed to a narrower gap. So a place that symmetry doesn't fix is usually taken from those bands, and is only rough.", "Coordinates of k are in the reciprocal axes of the conventional cell."], "values": {"band_gap_eV": 3.05, "gap_type": "indirect", "valence_top_at": "near k = (0.42, 0.31, −0.07)", "conduction_bottom_at": "zone-boundary point k = (0, 0, 0.5)", "least_direct_gap_eV": 3.1, "least_direct_gap_at": "near k = (0.34, 0.17, −0.08)", "band_gap_with_spin_orbit_eV": 3.05}, "structure": {"cell": {"a": 6.599, "b": 7.873, "c": 9.298, "alpha": 70.05, "beta": 78.97, "gamma": 72.08}, "sites": [["C", "2i", 0.0086, 0.3848, 0.3276], ["C", "2i", 0.1443, 0.109, 0.8192], ["C", "2i", 0.2738, 0.0934, 0.6851], ["C", "2i", 0.2962, 0.3048, 0.1341], ["C", "2i", 0.3536, 0.3649, 0.2533], ["C", "2i", 0.3835, 0.2119, 0.8969], ["C", "2i", 0.4336, 0.2719, 0.0134], ["C", "2i", 0.4675, 0.1399, 0.658], ["C", "2i", 0.4756, 0.8011, 0.2348], ["H", "2i", -0.0057, 0.0695, 0.8463], ["H", "2i", 0.1871, 0.5217, 0.5038], ["H", "2i", 0.2229, 0.0452, 0.6054], ["H", "2i", 0.3071, 0.5939, 0.6233], ["H", "2i", 0.3266, 0.7624, 0.2522], ["H", "2i", 0.4282, 0.8683, 0.4462], ["H", "2i", 0.4085, 0.7079, 0.9949], ["O", "2i", 0.4624, 0.6322, 0.7409], ["N", "2i", 0.184, 0.4143, 0.3536], ["N", "2i", 0.1746, 0.5838, 0.588], ["N", "2i", 0.1958, 0.1675, 0.9222], ["S", "2i", 0.0312, 0.2936, 0.1731]], "relaxed_in": "r²SCAN+rVV10", "starting_structure": "a measured one from the Crystallography Open Database"}, "ground_state": {"method": "r²SCAN+rVV10", "program": "dft", "energy_above_hull_meV_per_atom": 208, "band_gap_eV": 2.36, "magnetic_order": "none"}, "notes_on_the_results": {"notes": ["Spin–orbit coupling doesn't change the gap in r²SCAN on this structure, and so is taken not to change HSE06's.", "The remaining notes are on the crystal's structure and ground state.", "Its volume ends 7% smaller than in the measured structure from which it began. The calculation leaves out thermal and zero-point expansion."]}, "run_times": {"this_property": ["HSE06 single point with band energies (42 atoms, 24 k-points, bands at 6 k-points): 49 s on 32 vCPUs (Intel Xeon).", "r²SCAN single point, 2 runs (42 atoms): 6 s (24 k-points) and 19 s (100 k-points) on 16 vCPUs (Intel Xeon).", "r²SCAN single point with band energies, 3 runs (42 atoms, 24 k-points): from 17 s (bands at 30 k-points) to 34 s (bands at 117 k-points) on 16 vCPUs (Intel Xeon), summing to 69 s.", "r²SCAN+SOC single point with band energies (42 atoms, 24 k-points, with a search for the band edges over many further k-points): 27 s on 16 vCPUs (Intel Xeon).", "Together these used 58 vCPU-minutes.", "Of these, the runs added for a study of the band edges with spin–orbit coupling (methods run: r²SCAN, r²SCAN+SOC) used 32 vCPU-minutes.", "A calculation may also rest on runs that weren't added for it."]}}